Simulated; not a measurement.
{"property": "core-level binding energies and their shifts (XPS)", "surface": "bare β-Si₃N₄(0001)", "species": "WF6 (tungsten hexafluoride), after a reaction on the surface. It is split into F4W (bonded to the surface's N and Si) and 2 × F (bonded to the surface's Si). Within the adsorbate 2 W–F bonds opened. Within the slab 1 Si–N bond opened and 2 Si–N bonds formed.", "structure_from": "r²SCAN+rVV10 in our DFT code relaxed it, after a search with a learned potential. That search was for the whole adsorbate and met this product on the way, so other products may lie lower, and the barrier to it wasn't calculated. In that functional it lies at -6.56 eV from the clean slab and the free adsorbate.", "series": ["Core levels of the products of the adsorption of compounds of W on bare β-Si₃N₄(0001), changing the ligands", "Core levels of the products of the adsorption of the compounds MF6 on bare β-Si₃N₄(0001), changing the central atom M", "Core levels of the products of the adsorption of WF6 on β-Si₃N₄(0001), changing how the surface is ended"], "slab": "The slab was cut from the bulk crystal, with five atomic planes. Its lowest layers are held at the bulk's places, and their cut bonds are capped with H. Its top was annealed with the learned potential PET-MAD-S 1.6, and r²SCAN+rVV10 then chose among several forms. Here its cell has 45 Si, 60 N, 18 H, W and 6 F in all, on 1.50 nm², which makes 0.67 of the added species per nm². This is the cleaved face, whose threefold Si and twofold N atoms have states in the gap. The crystal's own narrow channels run straight through the slab, to its held back. The clean face is metastable, as a rearranged form of a slab of 123 atoms lies about 1.5 eV lower in r²SCAN+rVV10.", "definition": "A binding energy is the energy that takes one electron out of that atom's core shell, with the other electrons relaxed and the nuclei held, as in the main line of an X-ray photoelectron spectrum (XPS). It counts from the clean face's vacuum level, with the substrate's own lines held where they are on the clean face, as spectra are aligned in practice. A measured spectrum counts from the sample's Fermi level, and so lies several eV lower, so it's the distances between the lines here, the substrate's included, that compare with one. A shift is this line less the other, so that a positive one is a higher binding energy. Its initial-state part is the change in the depth of the shell's Kohn–Sham level without a hole, and its final-state part is the rest, which is negative where the hole is better screened. Satellites, multiplets and vibrations are left out.", "method": "Plane-wave PAW DFT in VASP 6.6.1, in r²SCAN, HSE06 and PBEsol, all on that one structure, with a cutoff of 450 eV, real-space projectors, Gaussian smearing of 0.05 eV, the Γ point, and the Coulomb kernel cut off across the vacuum. The PAW files are Si_GW, N_GW, H, W_sv_GW and F. Each energy is the difference of two self-consistent total energies, with and without the hole (ΔSCF). The hole is spherical and has no spin, and the rest of the core is frozen. The runs have no spin. The electron leaves the slab. Our own classical correction turns the thin slab, with a hole in every cell, into a thick solid with one hole. It treats the hole as a charge in a layered dielectric (after Komsa and Pasquarello, Phys. Rev. Lett. 110, 095505, 2013), whose permittivity is the slab's own answer to a field in r²SCAN. With a hole the bands' fillings are held, with few or no empty bands, so VASP's warnings of too few bands and of their order are expected. The energy is minimised until a step gains under 3 meV, or for at most 16 steps (twice, if those still gain over 30), in PBEsol from the ground state's orbitals, and then in each other functional from the last one's. That aims at the state which grows out of the ground state, though where the hole pulls an empty level down, electrons can drift into it. Charges are Bader's, from critic2, and count the hole's own. They're only a rough guide to a shift, since a hole makes its atom's basin swell, and the border between two atoms of one element moves easily. So a species' gain of Bader electrons overstates what the hole draws from the slab, most of all where its atom is bonded to the surface. A bond here is a distance within about 0.4 Å of the sum of two covalent radii.", "scale": "The calculation gives only differences, so each functional is made to match one measured line of each element, which no shift depends on: W 4f7/2 at 31.4 eV from the Fermi level in tungsten (as given by the X-Ray Data Booklet), with HSE06 made to match r²SCAN on a smaller cell of it; F 1s at 694.31 eV in HF gas (as given by Beach, 1985); Si 2p3/2 at 107.1 eV in SiH4 gas (our estimate from the 107.3 eV that Ozaki et al., 2016 give for Si 2p, which we take for the doublet's centre); N 1s at 405.52 eV in NH3 gas (as given by Jana and Herbert, 2023).", "known_errors": "Our lab check was on OH, water and small molecules on oxides, half of them on TiO₂. r²SCAN missed 14 measured shifts between two lines of one element in one sample by 0.30 eV on average, or 11% of their mean size (HSE06 by 0.31 eV and PBEsol by 0.29 eV), and by 1.1 at most, and had the right sign in 14 of the 14 of 0.2 eV or more. It missed 4 distances between lines of unlike elements by 0.34 eV on average, or 0.16% (HSE06 by 0.26 eV and PBEsol by 0.53 eV), and by 0.5 at most. That met our own marks. It had no case like this one, with such a species on this sort of substrate, so these values' errors may be larger. A transition metal's own line in a compound is less sure: r²SCAN missed 6 measured shifts of Ti, Cr, Fe and Co between gases by 0.45 eV on average, or 18% (HSE06 by 0.30 eV). The scale of W is set in a metallic crystal, and carries over to other materials less well. On such scales r²SCAN's binding energies of gases were off from measurements by -0.1 to +0.1 eV for Sn, -1.2 to -0.3 eV for Ti, -1.1 to -0.3 eV for Cr, +0.3 to +0.4 eV for Fe and +0.2 to +0.9 eV for Co (at most 0.3%), and no other element was tested. A distance between such a line and another element's has that error too, and shifts between like compounds should be surer. On the molecules by which we chose the PAW files, r²SCAN's shifts differed on average from those of all-electron PySCF, whose whole core relaxes, by 0.07 eV for W (1%; 4 molecules; 0.03 eV in the final-state part alone), 0.03 eV for F (3%; 8 molecules; 0.01 eV in the final-state part alone), 0.18 eV for Si (7%; 6 molecules; 0.11 eV in the final-state part alone) and 0.04 eV for N (1%; 8 molecules; 0.02 eV in the final-state part alone). In tests on a few insulators and semiconductors, a line moved by 0.03 eV on average and 0.16 at most with the holes twice as far apart, at the same coverage (21 holes, in PBEsol); by 0.03 eV on average and 0.10 at most with a thicker slab (9 holes, in PBEsol); by 0.01 eV on average and 0.08 at most with a finer k-mesh (15 holes, in PBEsol); by 0.03 eV on average and 0.13 at most with a cutoff of 600 eV and exact projectors (9 holes, in r²SCAN). Between our thin slabs of one compound, the distance of the substrate's own lines from each other varies by up to about 0.4 eV (0.7 in SrTiO₃). No shift of a surface species from a free molecule was checked against measurements, and such a one also has the error of the face's vacuum level. The lines are for this coverage, and include the field of the species in the other cells. In three PBEsol tests outside metals, a quarter of the coverage moved a line by 0.14 to 0.37 eV, or 14 to 27% of the species' change to the vacuum level. A line also depends on its structure: bonds 0.02 Å shorter moved one molecule's Hf 4f by 0.22 eV.", "substrate": {"about": "Its own lines are of a hole on one atom near the clean slab's middle, which is only 3 Å under its outermost atoms, moved by their initial-state shifts to the mean of that element's atoms there.", "binding_energy_eV": {"Si 2p3/2": {"r²SCAN": 106.81, "HSE06": 106.81, "PBEsol": 106.73}, "N 1s": {"r²SCAN": 402.64, "HSE06": 402.66, "PBEsol": 402.81}}, "standard_deviation_of_those_atoms'_levels_in_r²SCAN_eV": {"Si": 0.15, "N": 0.25}, "electronic_permittivity_in_the_slab's_middle_in_r²SCAN": 4.3, "change_of_the_vacuum_level_from_the_clean_face's_in_r²SCAN_eV": -0.29}, "lines": [{"line": "W 4f7/2", "atom": "W1", "which_is": "W in F4W, bonded to 4 F, and to N of the surface", "atoms_like_it_with_itself": 1, "bond_lengths_ang": {"F": [1.82, 1.82, 1.83, 2.1], "surface N": [1.72]}, "height_over_the_clean_face's_outermost_heavy_atom_ang": 1.6, "doubt": "Its energy was slow to settle, probably as electrons drifted into a level that the hole pulls down. So every functional's value may include some or all of that transfer, and a measured line may be split, or lie higher. ", "binding_energy_eV": {"r²SCAN": 41.53, "HSE06": 42.19, "PBEsol": 41.24}, "shifts": [{"from": "free WF6's W bonded to 6 F", "eV": {"r²SCAN": -4.34, "HSE06": -4.26, "PBEsol": -3.94}, "initial-state_part_in_r²SCAN_eV": -1.22, "final-state_part_in_r²SCAN_eV": -3.12}], "in_r²SCAN": {"bader_charge_without_and_with_the_hole_e": [2.96, 2.69], "species'_gain_of_bader_electrons_with_the_hole": 0.99, "correction_for_the_hole's_images_already_included_eV": 1.79}}, {"line": "F 1s", "atom": "F2", "which_is": "F, bonded to Si of the surface", "atoms_like_it_with_itself": 2, "bond_lengths_ang": {"surface Si": [1.58]}, "height_over_the_clean_face's_outermost_heavy_atom_ang": 1.0, "binding_energy_eV": {"r²SCAN": 691.72, "HSE06": 691.62, "PBEsol": 691.7}, "shifts": [{"from": "free WF6's F bonded to W", "eV": {"r²SCAN": -1.67, "HSE06": -1.83, "PBEsol": -1.64}, "initial-state_part_in_r²SCAN_eV": -1.17, "final-state_part_in_r²SCAN_eV": -0.5}], "in_r²SCAN": {"bader_charge_without_and_with_the_hole_e": [-0.85, -0.03], "species'_gain_of_bader_electrons_with_the_hole": 0.15, "range_of_the_like_atoms'_initial-state_shifts_from_this_one_eV": [0.0, 0.15], "correction_for_the_hole's_images_already_included_eV": 1.97}}, {"line": "F 1s", "atom": "F3", "which_is": "F in F4W, bonded to W, and to Si of the surface", "atoms_like_it_with_itself": 1, "bond_lengths_ang": {"W": [2.1], "surface Si": [1.7]}, "height_over_the_clean_face's_outermost_heavy_atom_ang": 1.1, "binding_energy_eV": {"r²SCAN": 693.38, "HSE06": 693.33, "PBEsol": 693.29}, "shifts": [{"from": "free WF6's F bonded to W", "eV": {"r²SCAN": -0.02, "HSE06": -0.12, "PBEsol": -0.05}, "initial-state_part_in_r²SCAN_eV": 0.88, "final-state_part_in_r²SCAN_eV": -0.9}], "in_r²SCAN": {"bader_charge_without_and_with_the_hole_e": [-0.82, -0.07], "species'_gain_of_bader_electrons_with_the_hole": 0.24, "correction_for_the_hole's_images_already_included_eV": 1.99}}, {"line": "F 1s", "atom": "F4", "which_is": "F in F4W, bonded to W", "atoms_like_it_with_itself": 3, "bond_lengths_ang": {"W": [1.82]}, "height_over_the_clean_face's_outermost_heavy_atom_ang": 2.4, "rerun": "So r²SCAN and HSE06 were run again from r²SCAN's own ground state, which stops sooner, with less of that transfer, and those are the values here. Where a transfer is real, the first value may be the better one. PBEsol's correction for the images takes the new dipole too. At first r²SCAN gave 692.04 eV.", "doubt": "Its energy was slow to settle, probably as electrons drifted into a level that the hole pulls down. So every functional's value may include some or all of that transfer, and a measured line may be split, or lie higher. ", "binding_energy_eV": {"r²SCAN": 692.24, "HSE06": 692.23, "PBEsol": 692.2}, "shifts": [{"from": "free WF6's F bonded to W", "eV": {"r²SCAN": -1.16, "HSE06": -1.22, "PBEsol": -1.14}, "initial-state_part_in_r²SCAN_eV": 0.42, "final-state_part_in_r²SCAN_eV": -1.58}], "in_r²SCAN": {"bader_charge_without_and_with_the_hole_e": [-0.56, 0.06], "species'_gain_of_bader_electrons_with_the_hole": 0.41, "range_of_the_like_atoms'_initial-state_shifts_from_this_one_eV": [-0.13, 0.03], "correction_for_the_hole's_images_already_included_eV": 2.12}}, {"line": "Si 2p3/2", "atom": "Si5", "which_is": "surface Si bonded to 3 N, and to F of the species", "atoms_like_it_with_itself": 3, "bond_lengths_ang": {"N": [1.69, 1.73, 1.73], "species F": [1.59]}, "height_over_the_clean_face's_outermost_heavy_atom_ang": -0.2, "binding_energy_eV": {"r²SCAN": 107.4, "HSE06": 107.42, "PBEsol": 107.28}, "shifts": [{"from": "the substrate's own line", "eV": {"r²SCAN": 0.59, "HSE06": 0.61, "PBEsol": 0.56}, "initial-state_part_in_r²SCAN_eV": 0.27, "final-state_part_in_r²SCAN_eV": 0.32}], "in_r²SCAN": {"bader_charge_without_and_with_the_hole_e": [3.12, 3.16], "range_of_the_like_atoms'_initial-state_shifts_from_this_one_eV": [-0.11, 0.18], "correction_for_the_hole's_images_already_included_eV": 1.85}}, {"line": "N 1s", "atom": "N6", "which_is": "surface N bonded to Si, and to W of the species", "atoms_like_it_with_itself": 1, "bond_lengths_ang": {"Si": [1.8], "species W": [1.72]}, "height_over_the_clean_face's_outermost_heavy_atom_ang": -0.1, "rerun": "So r²SCAN and HSE06 were run again from r²SCAN's own ground state, which stops sooner, with less of that transfer, and those are the values here. Where a transfer is real, the first value may be the better one. PBEsol's correction for the images takes the new dipole too. At first r²SCAN gave 404.25 eV.", "doubt": "Its energy was slow to settle, probably as electrons drifted into a level that the hole pulls down. So every functional's value may include some or all of that transfer, and a measured line may be split, or lie higher. ", "binding_energy_eV": {"r²SCAN": 404.49, "HSE06": 404.67, "PBEsol": 404.52}, "shifts": [{"from": "the substrate's own line", "eV": {"r²SCAN": 1.85, "HSE06": 2.01, "PBEsol": 1.71}, "initial-state_part_in_r²SCAN_eV": 2.08, "final-state_part_in_r²SCAN_eV": -0.23}], "in_r²SCAN": {"bader_charge_without_and_with_the_hole_e": [-1.32, -1.11], "correction_for_the_hole's_images_already_included_eV": 1.97}}, {"line": "Si 2p3/2", "atom": "Si7", "which_is": "surface Si bonded to 4 N", "atoms_like_it_with_itself": 1, "bond_lengths_ang": {"N": [1.69, 1.73, 1.89, 1.91]}, "height_over_the_clean_face's_outermost_heavy_atom_ang": -0.6, "binding_energy_eV": {"r²SCAN": 107.55, "HSE06": 107.72, "PBEsol": 107.42}, "shifts": [{"from": "the substrate's own line", "eV": {"r²SCAN": 0.74, "HSE06": 0.91, "PBEsol": 0.69}, "initial-state_part_in_r²SCAN_eV": 0.99, "final-state_part_in_r²SCAN_eV": -0.25}], "in_r²SCAN": {"bader_charge_without_and_with_the_hole_e": [2.94, 2.6], "correction_for_the_hole's_images_already_included_eV": 1.81}}, {"line": "N 1s", "atom": "N8", "which_is": "surface N bonded to 3 Si", "atoms_like_it_with_itself": 2, "bond_lengths_ang": {"Si": [1.71, 1.74, 1.91]}, "height_over_the_clean_face's_outermost_heavy_atom_ang": -0.4, "binding_energy_eV": {"r²SCAN": 402.49, "HSE06": 402.53, "PBEsol": 402.68}, "shifts": [{"from": "the substrate's own line", "eV": {"r²SCAN": -0.15, "HSE06": -0.13, "PBEsol": -0.14}, "initial-state_part_in_r²SCAN_eV": -0.08, "final-state_part_in_r²SCAN_eV": -0.07}], "in_r²SCAN": {"bader_charge_without_and_with_the_hole_e": [-2.24, -1.68], "range_of_the_like_atoms'_initial-state_shifts_from_this_one_eV": [0.0, 0.12], "correction_for_the_hole's_images_already_included_eV": 1.82}}], "agreement_of_the_functionals": {"shifts_whose_sign_they_agree_on": 7, "shifts_whose_sign_they_disagree_on": 0, "other_shifts_within_0.1_eV_of_zero_in_one_or_more": 1, "their_mean_span": "0.17 eV, or 13% of the shifts' mean size"}, "clean_face's_top_atoms'_binding_energies_in_r²SCAN_eV": ["N bonded to 3 Si, 0.0 Å deep: 404.16", "Si bonded to 3 N, 0.5 Å deep: 107.24", "N bonded to 2 Si, 0.2 Å deep: 401.74", "Si bonded to 4 N, 1.6 Å deep: 106.64", "N bonded to 3 Si, 1.7 Å deep: 402.12", "N bonded to 3 Si, 1.7 Å deep: 402.98"], "structure": {"about": "In Å, with z along the outward normal. The atoms with lines are numbered, and the rest of the species and the slab's nearest atoms follow.", "cell_ang": [[13.158, 0.0, 0.0], [-6.579, 11.395, 0.0], [0.0, 0.0, 20.0]], "atoms": ["W1 0.00 0.00 0.00", "F2 2.49 -2.44 -0.53", "F3 -0.17 2.04 -0.48", "F4 0.21 -1.59 0.86", "Si5 -1.54 -2.76 -1.81", "N6 0.07 -0.28 -1.69", "Si7 -0.07 -4.73 -2.14", "N8 1.84 -4.75 -2.01", "F -2.08 -2.02 -0.51", "F -1.69 0.40 0.57", "F 1.60 0.67 0.55", "Si 1.78 -3.06 -1.80", "N -0.17 -5.81 -3.43", "N 0.09 -3.11 -1.57", "Si -0.80 2.79 -1.87", "N -1.98 -1.88 -3.23", "N -1.93 -4.43 -2.03", "Si 2.77 -5.54 -3.24", "Si 0.55 0.37 -3.29", "N 0.02 4.34 -1.62", "Si -0.68 -4.90 -4.77", "N -2.40 2.86 -1.81", "N -0.16 1.94 -3.25", "N 2.21 -7.14 -3.28", "N 2.26 -2.27 -3.25", "N 4.24 -0.78 -1.84", "N -4.24 -0.91 -1.83", "N 2.24 0.52 -3.24", "N 2.46 -4.67 -4.74", "Si -3.71 -1.67 -3.22", "N 0.02 -3.30 -4.64", "Si -3.21 -4.65 -3.22", "Si 0.51 -7.37 -3.26", "N 0.00 -0.49 -4.69", "Si -1.03 -1.91 -4.68"]}, "run_times": ["the ground state of a slab in VASP, in PBEsol and then r²SCAN and then HSE06, with its answer to a field (130 atoms): 1,674 s on 16 vCPUs (AMD EPYC).", "a core hole of a slab in VASP, in PBEsol and then r²SCAN and then HSE06, 8 runs (130 atoms): 772 to 1,422 s each on 16 vCPUs (AMD EPYC, Intel Xeon).", "a core hole of a slab in VASP, in r²SCAN and then HSE06, 2 runs (130 atoms): 1,213 to 1,425 s each on 16 vCPUs (AMD EPYC)."]}